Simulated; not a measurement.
{"formula": "NaCoNp2O8", "space_group": "Cmmm", "property": "band gap", "method": {"name": "HSE06, without phonons or spin–orbit coupling", "program": "dft", "known_error": "We have no test on such magnets, and in our tests on four magnetic dioxides of actinides HSE06 missed the measured gap by 0.3 eV on average."}, "notes": ["The least direct gap is taken within one spin.", "HSE06 can hold up moments and open a false gap in a compound that is really a metal, as many with one d electron or a mixed valence are.", "Spin–orbit coupling, which is left out, splits a partly filled f shell, and may change this gap markedly.", "The remaining notes are on the crystal's structure and ground state.", "A partly filled 5f shell has several states in r²SCAN, and a calculation can end in one that is up to 0.1 eV per atom above the lowest, with another gap and another ranking of the magnetic orders.", "The ground state's moments on neptunium are the spins alone, without the orbital moments that spin–orbit coupling brings. The real moments on neptunium, and their order, may be quite different, or they may vanish.", "r²SCAN puts the filled 5f levels of neptunium too high and the empty ones too low, so the real gap may be much wider than r²SCAN's, as it was by 1.5 to 2 eV in our tests of three dioxides.", "r²SCAN can choose the wrong magnetic order, or give one to a crystal that really has none."], "caution": "The crystal's structure or ground state is in some doubt; see the notes after the results.", "structure": {"cell": {"a": 6.56, "b": 6.671, "c": 6.962}, "sites": [["Na", "2a", 0, 0, 0], ["Co", "2d", 0, 0, 0.5], ["Np", "4l", 0, 0.5, 0.2495], ["O", "4i", 0, 0.3198, 0], ["O", "4j", 0, 0.2807, 0.5], ["O", "8o", 0.2131, 0, 0.2702]], "relaxed_in": "r²SCAN", "starting_structure": "a calculated one from the Alexandria database"}, "values": {"band_gap_eV": 2.31, "gap_type": "between opposite spins", "valence_top_at": "Γ", "conduction_bottom_at": "Γ", "least_direct_gap_eV": 2.36, "least_direct_gap_at": "Γ", "band_gap_with_spin_orbit_eV": null}, "ground_state": {"method": "r²SCAN", "program": "dft", "energy_above_hull_meV_per_atom": 120, "band_gap_eV": 0.34, "band_gap_with_spin_orbit_eV": 0.28, "magnetic_order": "ferromagnetic", "kind_of_order_is_decided_in_this_method": false}, "notes_on_the_results": {"notes": ["The valence top is in the majority spin, and the conduction bottom in the other.", "HSE06 with spin–orbit coupling isn't set up here for magnets. The change that the coupling makes in r²SCAN would leave a gap of 2.25 eV, but what it does to this partly filled shell there needn't hold in HSE06.", "The remaining notes are on the crystal's structure and ground state.", "The crystal's relaxation began in space group C2/m with 12 atoms in the primitive cell, and ended within 0.03 Å of the higher symmetry of space group Cmmm.", "The magnetic order is undecided, since the lowest states are too close to rank with confidence."]}, "run_times": {"this_property": ["HSE06 single point with band energies, 2 runs (12 atoms, 63 k-points, bands at 7 k-points, spin-polarised): 3.9 to 7.7 min each on 16 vCPUs (Intel Xeon).", "PBEsol+U single point, 2 runs (12 atoms, 3×3×3 k-mesh, spin-polarised): 13 to 21 s each on 4 vCPUs (Intel Xeon).", "PBEsol+U search for the lowest filling of the orbitals (12 atoms, 3×3×3 k-mesh, spin-polarised, light settings): 1.7 min on 4 vCPUs (Intel Xeon).", "Together these used 3.3 vCPU-hours."]}}